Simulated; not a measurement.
{"formula": "Be4B", "space_group": "P4/nmm", "property": "the elastic constants, and the bulk, shear and Young's moduli", "method": {"name": "small strains, starting from the crystal as relaxed in rVV10", "program": "VASP 6.6.1", "run_in": "rVV10", "as_run": ["VASP strained the relaxed crystal, in rVV10."], "in_general": "The cell is strained slightly along each independent direction, its atoms are relaxed, and the elastic constants are read from the stresses, in the ground state's own method and magnetic order. The moduli are Hill's means for a dense polycrystal at 0 K. They say how a perfect crystal gives at first, and nothing of when it yields or breaks. Our DFT code, VASP or ABINIT gives the forces and stresses, and our own scripts fit the constants to them. Outside our DFT code they also relax the atoms, and they correct VASP's stress for its cutoff."}, "notes": ["VASP strained the relaxed crystal, in rVV10."], "values": {"bulk_modulus_in_GPa": 141, "shear_modulus_in_GPa": 153, "Young's_modulus_in_GPa": 337}, "structure": {"origin_choice": 2, "cell": {"a": 3.341, "c": 6.979}, "sites": [["Be", "2a", 0.75, 0.25, 0], ["Be", "2c", 0.25, 0.25, 0.4815], ["Be", "4f", 0.75, 0.25, 0.3058], ["B", "2c", 0.25, 0.25, 0.1687]], "relaxed_in": "rVV10", "starting_structure": "a measured one from the Crystallography Open Database"}, "notes_on_the_results": {"notes": ["Elastic constants in GPa (atoms relaxed under strains of about 2%, x along a and y in the plane of a and b): C₁₁ = 378, C₁₂ = −15.8, C₁₃ = 57.4, C₃₃ = 315, C₄₄ = 177, C₆₆ = 106.", "A polycrystal, by Hill's mean: bulk modulus 141 GPa, shear modulus 153 GPa, Young's modulus 337 GPa, Poisson's ratio 0.10."]}, "run_times": {"this_calculation": ["The learned potential PET-OMat, finite-difference Hessian to precondition DFT's relaxation, 4 runs (10 atoms): 10 to 13 s each on 4 vCPUs (AMD EPYC), summing to 45 s.", "VASP, rVV10 relaxation in a fixed cell for the elastic constants, 4 runs (10 atoms, 2,601 k-points, 3 steps): 3.4 to 6.2 min each on 16 vCPUs, summing to 18 min.", "Together these used 4.9 vCPU-hours."]}}